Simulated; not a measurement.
{"formula": "UTeO5", "space_group": "Pbcm", "property": "phonon spectrum", "method": {"name": "harmonic phonons by finite displacements in r²SCAN+rVV10", "program": "Our DFT code for the forces and phonopy 4.13 for the interpolation, with our own scripts for the force constants and sums", "known_error": "In our tests of r²SCAN, 11 of 136 crystals with a measured structure had an imaginary mode, and in 7 crystals whose lowest mode was at 20i to 73i cm⁻¹, VASP's lay within 9 cm⁻¹ of it."}, "notes": ["The force constants are from frozen waves at 8 distinct wavevectors, on a superlattice that is at least 10 Å across.", "The LO–TO splitting is from Born charges and ε∞ found by perturbation theory in our DFT code with r²SCAN.", "The optical frequencies at Γ are without the shift of the longitudinal modes.", "The zone's boundary is listed only where a wave doubles the cell.", "The dispersion's lines are in the reciprocal axes of the conventional cell, and run from Γ up to the wave that doubles the primitive cell. A point with * is interpolated, which is least sure for the lowest branches, and can make a real mode imaginary. At ζ = 0 the longitudinal modes have their shift for that direction.", "A negative frequency is an imaginary one.", "Wavevectors q are in the reciprocal axes of the conventional cell.", "The vibrations are calculated without spin–orbit coupling, which can shift them with such heavy atoms.", "The remaining notes are on the crystal's structure and ground state.", "Where empty 5f levels set the gap, that in r²SCAN+rVV10 can be far narrower than a hybrid functional's, and we haven't tested it against measurement.", "With spin–orbit coupling a gap in r²SCAN+rVV10 is usually too narrow, so it needn't be nearer the real one than the gap without."], "caution": "Some of these results are doubtful; see the notes after them.", "values": {"has_imaginary_modes": null, "highest_frequency_cm-1": 966, "optical_frequencies_at_gamma_cm-1": [-12, 46, 61, 68, 72, 75, 79, 85, 86, 86, 87, 99, 104, 112, 122, 145, 148, 152, 162, 164, 171, 183, 185, 190, 192, 192, 196, 197, 201, 209, 213, 218, 219, 227, 229, 230, 238, 239, 258, 258, 264, 265, 268, 280, 283, 283, 292, 293, 298, 299, 304, 381, 405, 406, 415, 429, 430, 470, 501, 523, 536, 545, 562, 565, 567, 618, 621, 658, 690, 702, 703, 745, 759, 799, 809, 822, 824, 867, 868, 880, 909], "highest_longitudinal_frequency_at_gamma_cm-1": 966, "frequencies_at_zone_boundary_cm-1": {"q = (1/2, 0, 0)": [25, 42, 49, 54, 67, 68, 72, 73, 73, 74, 80, 88, 94, 94, 95, 106, 114, 122, 150, 152, 153, 163, 167, 169, 172, 172, 180, 182, 185, 188, 195, 197, 208, 208, 214, 218, 230, 238, 239, 251, 256, 259, 260, 264, 266, 269, 271, 273, 284, 286, 289, 294, 302, 321, 385, 402, 412, 414, 421, 430, 472, 515, 516, 536, 536, 546, 564, 564, 610, 618, 656, 663, 699, 744, 756, 757, 800, 804, 831, 844, 882, 883, 893, 930], "q = (0, 1/2, 0)": [34, 34, 48, 48, 49, 49, 66, 66, 72, 72, 80, 80, 86, 86, 109, 109, 112, 112, 146, 146, 153, 153, 173, 173, 177, 177, 179, 179, 189, 189, 209, 209, 218, 218, 233, 233, 234, 234, 238, 238, 246, 246, 255, 255, 269, 269, 280, 280, 281, 281, 294, 294, 307, 307, 404, 404, 422, 422, 424, 424, 484, 484, 541, 541, 557, 557, 564, 564, 640, 640, 692, 692, 703, 703, 752, 752, 811, 811, 823, 823, 875, 875, 906, 906], "q = (0, 0, 1/2)": [35, 35, 41, 41, 62, 62, 64, 64, 84, 84, 90, 90, 108, 108, 117, 117, 135, 135, 138, 138, 143, 143, 165, 165, 168, 168, 174, 174, 192, 192, 214, 214, 222, 222, 223, 223, 230, 230, 237, 237, 250, 250, 250, 250, 266, 266, 268, 268, 287, 287, 312, 312, 367, 367, 372, 372, 402, 402, 476, 476, 519, 519, 519, 519, 565, 565, 590, 590, 622, 622, 678, 678, 720, 720, 732, 732, 815, 815, 816, 816, 868, 868, 893, 893], "q = (0, 1/2, 1/2)": [38, 38, 38, 38, 62, 62, 62, 62, 93, 93, 93, 93, 108, 108, 108, 108, 135, 135, 135, 135, 156, 156, 156, 156, 176, 176, 176, 176, 196, 196, 196, 196, 222, 222, 222, 222, 234, 234, 234, 234, 257, 257, 257, 257, 263, 263, 263, 263, 300, 300, 300, 300, 369, 369, 369, 369, 428, 428, 428, 428, 516, 516, 516, 516, 570, 570, 570, 570, 663, 663, 663, 663, 726, 726, 726, 726, 816, 816, 816, 816, 883, 883, 883, 883], "q = (1/2, 1/2, 0)": [46, 46, 50, 50, 58, 58, 70, 70, 78, 78, 89, 89, 92, 92, 113, 113, 118, 118, 143, 143, 154, 154, 162, 162, 174, 174, 174, 174, 188, 188, 207, 207, 216, 216, 222, 222, 226, 226, 239, 239, 258, 258, 264, 264, 264, 264, 276, 276, 282, 282, 298, 298, 310, 310, 390, 390, 419, 419, 422, 422, 490, 490, 531, 531, 541, 541, 563, 563, 630, 630, 638, 638, 732, 732, 752, 752, 802, 802, 836, 836, 887, 887, 910, 910], "q = (1/2, 0, 1/2)": [52, 52, 53, 53, 72, 72, 73, 73, 86, 86, 89, 89, 116, 116, 126, 126, 127, 127, 142, 142, 147, 147, 156, 156, 163, 163, 175, 175, 190, 190, 193, 193, 210, 210, 216, 216, 237, 237, 242, 242, 252, 252, 256, 256, 266, 266, 270, 270, 292, 292, 301, 301, 367, 367, 371, 371, 403, 403, 452, 452, 493, 493, 504, 504, 556, 556, 563, 563, 614, 614, 656, 656, 726, 726, 756, 756, 814, 814, 821, 821, 881, 881, 910, 910], "q = (1/2, 1/2, 1/2)": [59, 59, 59, 59, 64, 64, 64, 64, 91, 91, 91, 91, 122, 122, 122, 122, 134, 134, 134, 134, 151, 151, 151, 151, 169, 169, 169, 169, 189, 189, 189, 189, 212, 212, 212, 212, 244, 244, 244, 244, 250, 250, 250, 250, 271, 271, 271, 271, 297, 297, 297, 297, 369, 369, 369, 369, 422, 422, 422, 422, 500, 500, 500, 500, 562, 562, 562, 562, 633, 633, 633, 633, 743, 743, 743, 743, 816, 816, 816, 816, 897, 897, 897, 897]}, "dispersion_cm-1": {"(ζ, 0, 0)": {"ζ = 0": [-12, 0, 0, 0, 46, 61, 68, 72, 75, 79, 85, 86, 87, 93, 99, 104, 112, 122, 145, 148, 152, 162, 164, 171, 185, 185, 190, 192, 192, 196, 197, 201, 209, 213, 218, 219, 227, 229, 230, 238, 239, 258, 258, 265, 268, 272, 280, 283, 283, 292, 293, 298, 299, 304, 381, 405, 415, 422, 429, 430, 470, 501, 523, 536, 545, 565, 567, 568, 618, 621, 658, 702, 703, 742, 745, 759, 799, 809, 822, 824, 867, 868, 880, 966], "ζ = 1/4*": [18, 29, 38, 45, 46, 70, 72, 73, 77, 79, 83, 84, 90, 91, 92, 105, 115, 124, 147, 151, 152, 163, 164, 172, 173, 185, 187, 187, 188, 189, 195, 199, 207, 211, 211, 217, 233, 234, 239, 243, 244, 259, 260, 264, 270, 273, 275, 278, 280, 285, 286, 300, 302, 314, 383, 404, 414, 421, 421, 430, 471, 507, 519, 536, 546, 554, 564, 566, 614, 618, 657, 681, 702, 745, 748, 758, 802, 804, 827, 835, 875, 876, 887, 948], "ζ = 1/2": [25, 42, 49, 54, 67, 68, 72, 73, 73, 74, 80, 88, 94, 94, 95, 106, 114, 122, 150, 152, 153, 163, 167, 169, 172, 172, 180, 182, 185, 188, 195, 197, 208, 208, 214, 218, 230, 238, 239, 251, 256, 259, 260, 264, 266, 269, 271, 273, 284, 286, 289, 294, 302, 321, 385, 402, 412, 414, 421, 430, 472, 515, 516, 536, 536, 546, 564, 564, 610, 618, 656, 663, 699, 744, 756, 757, 800, 804, 831, 844, 882, 883, 893, 930]}, "(0, ζ, 0)": {"ζ = 0": [-12, 0, 0, 0, 53, 61, 68, 72, 75, 79, 85, 86, 86, 87, 99, 104, 112, 122, 148, 151, 152, 162, 164, 171, 183, 185, 190, 192, 193, 196, 197, 201, 213, 213, 218, 219, 227, 229, 230, 239, 253, 258, 258, 264, 265, 268, 280, 283, 283, 293, 294, 298, 299, 304, 405, 406, 415, 416, 429, 430, 470, 501, 536, 545, 550, 562, 565, 567, 618, 658, 690, 695, 702, 703, 745, 759, 809, 813, 822, 824, 868, 880, 903, 909], "ζ = 1/4*": [18, 25, 26, 35, 48, 62, 65, 70, 73, 80, 80, 84, 87, 91, 95, 109, 113, 119, 144, 150, 155, 161, 164, 173, 180, 182, 183, 184, 185, 193, 204, 212, 215, 216, 220, 229, 230, 231, 232, 238, 252, 254, 254, 262, 262, 273, 278, 282, 282, 289, 292, 297, 303, 307, 405, 405, 417, 419, 427, 428, 474, 496, 538, 544, 553, 560, 564, 565, 625, 653, 690, 694, 702, 703, 747, 757, 809, 813, 822, 824, 870, 879, 904, 908], "ζ = 1/2": [34, 34, 48, 48, 49, 49, 66, 66, 72, 72, 80, 80, 86, 86, 109, 109, 112, 112, 146, 146, 153, 153, 173, 173, 177, 177, 179, 179, 189, 189, 209, 209, 218, 218, 233, 233, 234, 234, 238, 238, 246, 246, 255, 255, 269, 269, 280, 280, 281, 281, 294, 294, 307, 307, 404, 404, 422, 422, 424, 424, 484, 484, 541, 541, 557, 557, 564, 564, 640, 640, 692, 692, 703, 703, 752, 752, 811, 811, 823, 823, 875, 875, 906, 906]}, "(0, 0, ζ)": {"ζ = 0": [-11, 0, 0, 0, 46, 61, 68, 72, 75, 79, 85, 86, 86, 99, 104, 107, 112, 122, 145, 148, 152, 162, 167, 171, 183, 185, 190, 192, 192, 196, 197, 201, 209, 213, 218, 219, 227, 229, 238, 239, 252, 258, 258, 264, 267, 268, 280, 283, 292, 293, 298, 299, 304, 381, 405, 406, 415, 429, 430, 470, 501, 513, 523, 536, 562, 565, 567, 615, 621, 625, 658, 690, 702, 703, 745, 759, 799, 809, 822, 824, 867, 868, 880, 909], "ζ = 1/4*": [17, 22, 31, 48, 48, 60, 63, 74, 77, 85, 88, 89, 94, 102, 110, 116, 123, 127, 136, 141, 154, 155, 156, 163, 169, 179, 182, 192, 200, 201, 205, 206, 207, 211, 227, 228, 228, 230, 237, 239, 247, 254, 254, 255, 259, 264, 278, 278, 278, 302, 304, 317, 342, 365, 365, 394, 394, 446, 449, 482, 494, 515, 522, 545, 550, 570, 574, 608, 621, 623, 662, 695, 700, 713, 737, 750, 805, 811, 820, 822, 867, 868, 883, 904], "ζ = 1/2": [35, 35, 41, 41, 62, 62, 64, 64, 84, 84, 90, 90, 108, 108, 117, 117, 135, 135, 138, 138, 143, 143, 165, 165, 168, 168, 174, 174, 192, 192, 214, 214, 222, 222, 223, 223, 230, 230, 237, 237, 250, 250, 250, 250, 266, 266, 268, 268, 287, 287, 312, 312, 367, 367, 372, 372, 402, 402, 476, 476, 519, 519, 519, 519, 565, 565, 590, 590, 622, 622, 678, 678, 720, 720, 732, 732, 815, 815, 816, 816, 868, 868, 893, 893]}}, "density_of_states": {"bin_width_cm-1": 50, "percent_of_modes": [4, 12, 9, 12, 12, 11, 3, 4, 3, 3, 4, 4, 3, 2, 4, 1, 5, 4, 1, 0], "percent_imaginary": "<0.1"}, "mean_frequency_cm-1": null, "zero_point_energy_meV_per_atom": null, "vibrational_entropy_J_per_K_mol_atoms": null, "isochoric_heat_capacity_J_per_K_mol_atoms": null}, "structure": {"cell": {"a": 5.258, "b": 10.119, "c": 7.801}, "sites": [["U", "4d", 0.03, 0.0132, 0.25], ["Te", "4c", 0.3775, 0.25, 0], ["O", "4d", 0.2485, 0.6142, 0.25], ["O", "4d", 0.2663, 0.216, 0.25], ["O", "4d", 0.3136, 0.9124, 0.25], ["O", "8e", 0.1532, 0.1026, 0.5212]], "relaxed_in": "r²SCAN+rVV10", "starting_structure": "a measured one from the Crystallography Open Database"}, "ground_state": {"method": "r²SCAN+rVV10", "program": "our DFT code", "energy_above_hull_meV_per_atom": 0, "magnetic_order": "none"}, "notes_on_the_results": {"notes": ["It isn't settled whether any mode is imaginary. The lowest calculated mode is 12i cm⁻¹ at Γ. That mode's stiffness is within the calculation's noise of zero. It has 99% of its kinetic energy on O. O moves furthest.", "The sums over the modes don't count as values, since they need every mode to be real, which is in doubt. With every imaginary mode taken as a real one of the same size, the sums over the zone give a mean frequency of 342 cm⁻¹, a zero-point energy of 63.6 meV per atom, and at 298 K an entropy of 23.5 and a heat capacity of 19.3 J/(K·mol of atoms). The lowest gap in the spectrum runs from 759 to 799 cm⁻¹."]}, "run_times": {"this_property": ["Our DFT code, r²SCAN+rVV10 single point, 110 runs: from 15 s (28 atoms, 64 k-points) to 61 s (56 atoms, 32 k-points) on 16 vCPUs, summing to 68 min.", "Our DFT code, r²SCAN DFPT permittivity and Born charges with their ground state (28 atoms, 54 k-points, 96-point k-mesh for the field's response in a reduced basis): 5.9 min on 16 vCPUs (AMD EPYC).", "phonopy, phonon spectrum and thermal properties from given force constants (28 atoms): 5 s on 4 vCPUs (AMD EPYC).", "phonopy, phonon density of states from given force constants (28 atoms): 2 s on 4 vCPUs (AMD EPYC).", "phonopy, phonon dispersion from given force constants (28 atoms): 1 s on 4 vCPUs (AMD EPYC).", "Together these used 20 vCPU-hours."]}}